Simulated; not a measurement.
{"formula": "Nd2CoGe2", "space_group": "C2/m", "property": "altermagnetism and spin splitting", "method": {"name": "r²SCAN", "program": "our DFT code", "known_error": "Its classing of a given order agreed with a second analysis for all 137 antiferromagnets in our tests, so it is as sure as the calculated order and structure."}, "notes": ["In the calculated order, spins are opposed in half of the Co–Co pairs at 3.21 Å and in all at 4.29 Å. The real crystal's pattern can be another.", "The class leaves out the moments of the 4f electrons that are held in the core, and so holds only while those have no order of their own.", "The remaining notes are on the crystal's structure and ground state.", "Nd is calculated as trivalent, with its 4f electrons held in the core, so their moment and levels are left out. Its PAW file is pslibrary's, regenerated with an added f projector that was set by agreement with VASP.", "r²SCAN puts the magnetic metals Cr, Fe and Co too low in energy beside many of their compounds, so one that has been made can seem unstable, most of all where that element is among its competing phases.", "r²SCAN can give a metal moments that are too large, or that the real one lacks, and can choose the wrong order."], "caution": "The crystal's structure or ground state is in some doubt; see the notes after the results.", "values": {"is_altermagnet_without_4f_moments": false, "largest_spin_moment_within_a_sphere_without_4f_moments_μB": 1.54}, "structure": {"cell": {"a": 11.125, "b": 4.289, "c": 10.535, "beta": 119.36}, "sites": [["Nd", "4i", -0.0045, 0, 0.1673], ["Nd", "4i", 0.1858, 0, 0.5997], ["Co", "4i", 0.2816, 0, 0.1256], ["Ge", "4i", 0.3355, 0, 0.9267], ["Ge", "4i", 0.4967, 0, 0.6304]], "relaxed_in": "r²SCAN", "starting_structure": "a calculated one from the Open Quantum Materials Database"}, "ground_state": {"method": "r²SCAN", "program": "our DFT code", "energy_above_hull_meV_per_atom": 52, "magnetic_order_without_4f_moments": "antiferromagnetic"}, "notes_on_the_results": {"notes": ["It isn't an altermagnet, since a translation takes one spin's atoms to the other's, which makes the two spins' bands the same at every k-point. None of the orders that were searched is one.", "The remaining notes are on the crystal's structure and ground state.", "In its magnetic order, a distortion shifts atoms by up to 0.04 Å, which is averaged out in the structure that is given."]}}